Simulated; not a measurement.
{"formula": "C8H10K2N2Zn", "space_group": "C2/c", "property": "band gap", "method": {"name": "HSE06, without phonons or spin–orbit coupling, but for the values that name the coupling", "program": "dft"}, "notes": ["Coordinates of k are in the reciprocal axes of the conventional cell."], "caution": "The crystal's structure or ground state is in some doubt; see the notes after the results.", "values": {"band_gap_eV": 6.09, "gap_type": "direct", "valence_top_at": "Γ", "conduction_bottom_at": "Γ", "least_direct_gap_eV": 6.09, "band_gap_with_spin_orbit_eV": 6.09}, "structure": {"cell": {"a": 14.693, "b": 12.473, "c": 7.048, "beta": 111.52}, "sites": [["K", "4c", 0.25, 0.25, 0], ["K", "4e", 0, 0.1121, 0.25], ["Zn", "4e", 0, 0.8196, 0.25], ["C", "8f", 0.0752, 0.2656, 0.6118], ["C", "8f", 0.0994, 0.0889, 0.96], ["C", "8f", 0.1259, 0.3039, 0.5241], ["C", "8f", 0.1607, 0.0329, 0.0853], ["N", "8f", 0.119, 0.4199, 0.0441], ["H", "8f", 0.059, 0.3873, 0.0616], ["H", "8f", 0.1028, 0.4174, 0.8907], ["H", "8f", 0.1189, 0.499, 0.0789], ["H", "8f", 0.1692, 0.3364, 0.4446], ["H", "8f", 0.2126, 0.0172, 0.6964]], "relaxed_in": "r²SCAN+rVV10", "starting_structure": "a measured one from the Crystallography Open Database"}, "ground_state": {"method": "r²SCAN+rVV10", "program": "dft", "energy_above_hull_meV_per_atom": 384, "band_gap_eV": 5.11, "magnetic_order": "none"}, "notes_on_the_results": {"notes": ["The conduction bands are as low at a point near k = (0.33, 0, 0), to within 0.01 eV.", "Spin–orbit coupling doesn't change the gap in r²SCAN on this structure, and so is taken not to change HSE06's.", "The remaining notes are on the crystal's structure and ground state.", "Its volume ends 7% smaller than in the measured structure from which it began."], "on_the_method": {"known_error": "In our tests on 19 crystals other than halides to which it gave over 6 eV, HSE06 missed the measured gap, mostly an edge of absorption, by 0.65 eV on average, and was usually too narrow."}}, "run_times": {"this_property": ["HSE06 single point with band energies (46 atoms, 12 k-points, bands at 4 k-points): 48 s on 16 vCPUs (AMD EPYC).", "r²SCAN single point, 2 runs (46 atoms): 8 s (18 k-points) and 14 s (75 k-points) on 16 vCPUs (AMD EPYC).", "r²SCAN single point with band energies, 2 runs (46 atoms, 18 k-points): 10 s (bands at 16 k-points) and 17 s (bands at 50 k-points) on 16 vCPUs (AMD EPYC).", "r²SCAN+SOC single point with band energies (46 atoms, 18 k-points, with a search for the band edges over many further k-points): 22 s on 16 vCPUs (AMD EPYC).", "Together these used 32 vCPU-minutes.", "Of these, the runs added for a study of the band edges with spin–orbit coupling (methods run: r²SCAN, r²SCAN+SOC) used 19 vCPU-minutes.", "A calculation may also rest on runs that weren't added for it."]}}